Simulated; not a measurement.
{"formula": "YSc(AsO4)2", "space_group": "I-4m2", "property": "band gap under pressure", "method": {"name": "r²SCAN, from cells of slightly less and more volume with the shape and atoms relaxed, at 0 K", "program": "dft", "known_error": "In our tests of r²SCAN on nine mostly stiff crystals without moments, the gap's dE/d ln V was on average 1.0 eV from the measured one and its dE/dP 7 meV per GPa, though a soft crystal's error per GPa can be many times that."}, "notes": ["The remaining notes are on the crystal's structure and ground state.", "The gap in r²SCAN is typically 20 to 30% too narrow, by our tests."], "values": {"gap_slope_with_pressure_meV_per_GPa": 37.0, "gap_slope_with_log_volume_eV": -5.32, "least_direct_gap_slope_with_log_volume_eV": -5.29, "hydrostatic_bulk_modulus_GPa": 144}, "structure": {"cell": {"a": 6.917, "c": 6.192}, "sites": [["Y", "2a", 0, 0, 0], ["Sc", "2c", 0, 0.5, 0.25], ["As", "2b", 0, 0, 0.5], ["As", "2d", 0, 0.5, 0.75], ["O", "8i", 0.1878, 0, 0.6749], ["O", "8i", 0.3205, 0, 0.0669]], "relaxed_in": "r²SCAN", "starting_structure": "a calculated one from the Alexandria database"}, "ground_state": {"method": "r²SCAN", "program": "dft", "energy_above_hull_meV_per_atom": 19, "band_gap_eV": 4.65, "magnetic_order": "none"}, "notes_on_the_results": {"notes": ["With 2% less and more volume (steps of 0.02 in ln V), and the shape and atoms relaxed, the pressure changes by +3.04 and −2.71 GPa, which is a bulk modulus of 144 GPa. Each 1% of volume changes a by 0.42% and c by 0.16%.", "The r²SCAN gap changes by +108 meV when squeezed and by −105 meV when stretched, so dE/d ln V is −5.32 eV and dE/dP is 37.0 meV per GPa.", "The least direct gap changes by +108 meV when squeezed and by −104 meV when stretched, so its dE/d ln V is −5.29 eV and its dE/dP is 36.8 meV per GPa."]}, "run_times": {"this_property": ["r²SCAN relaxation in a fixed cell, 5 runs (12 atoms, 256 k-points): from 7 s (1 step) to 18 s (2 steps) on 16 vCPUs (AMD EPYC), summing to 60 s.", "r²SCAN single point with band energies, 3 runs (12 atoms, 4×4×4 k-mesh): from 10 s (bands at 38 k-points) to 12 s (bands at 39 k-points) on 4 vCPUs (AMD EPYC), summing to 33 s.", "Together these used 18 vCPU-minutes."]}}